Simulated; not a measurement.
{"series": "H beside an impurity on one Ga site of GaN (at Ga110) in a stack of Al₂O₃ on GaN(0001), by the impurity", "what_changes": "the impurity", "about": "These values are gathered from the members' own records, and the series may have further members that aren't given here. A pair of members is compared in the methods that have both. The methods disagree on it if two put it in opposite orders, each by more than any stated margin, and it's otherwise too close to tell if one is within that margin. Signs are counted likewise. A percentage is null where the mean size is within the margin. Agreement between methods doesn't show that they're right.", "quantities": [{"quantity": "the binding energy against the free atoms or radicals, in eV, with the Fermi level at mid-gap in GaN", "methods_and_checks": ["Plane-wave PAW DFT, with waves that fade out about a cutoff of 510 eV and end at 561, the one k-point (¼, ¼, ¼) and 0.01 eV of Gaussian smearing. The meta-GGA r²SCAN and the screened hybrid HSE06 each relaxed all the atoms, at a fixed lattice. The learned potential PET-MAD proposed the forms. Each defect is in its lowest held charge, and a group such as OH is whole unless a note says otherwise. A layer's band edges are calculated apart, in the same functional on a k-mesh, and lined up by the potential at its inner atoms. They are the bulk material's, and lack a thin layer's confinement, though a monolayer's are those of the lone sheet. A crystal's have r²SCAN's shift from spin–orbit coupling, which nothing else has, and a glass's lie in the tails of its bands. Against 10 measured activation energies of H₂'s reaction with dangling bonds and of the H's loss, with zero-point terms, HSE06 was 0.35 eV off on average (16% of their size). That missed our marks, but beat predicting no change between like cases. The others' mean misses were: HISS 0.36 eV (17%), r²SCAN 0.39 eV (18%). At the Si and Ge of a channel, its barriers counted from H₂ in the gas were on average 0.33 eV too low (21%), and its energies to free an H atom 0.48 eV too high (18%). Some of the measured barriers count from H₂ dissolved in the oxide, which could move that first error by 0.1 eV (6%) either way. Those are all in Si, SiGe, SiC or SiO₂, and no other material's, passivant's or step's energy was checked. r²SCAN's anharmonic X–H stretches were on average 2.6% from 12 measured ones, some of them on free surfaces. That failed our check, as it did no better between like cases than predicting no change. Against 10 measured levels of dangling bonds at Si and SiC under SiO₂, HSE06 was 0.58 eV off on average (28% of the gap). That failed our check, as it did no better between like cases than predicting no change. On Si its +1/0 levels were on average 0.31 eV too low (28%), and its 0/−1 levels 0.13 eV too high (12%). On SiC those of a C adatom over a second-layer C, which may not be the measured centre, were 2.01 eV too high (62%). On the hollow site, which was tried afterwards, its +1/0 level was 0.43 eV too low (13%), and its 0/−1 level 0.92 eV too high (28%). Against 46 measured levels of main-group defects in bulk crystals, placed in the middle of such stacks' channels, HSE06 gave a value for 43, and was 0.13 eV off on average (7% of the gap). That missed our marks, but beat predicting no change between like cases. Against 24 measured levels of transition metals placed likewise, HSE06 was 0.18 eV off on average (13% of the gap). That passed our check. Against 9 measured levels in insulators, which are less surely assigned, HSE06 gave a value for 7, and was 0.54 eV off on average (8% of the insulator's calculated gap), mostly too low. That missed our marks, but beat predicting no change between like cases. Against 36 measured valence offsets at insulators, HSE06 was 0.73 eV off on average (36% of their size), mostly too low. That missed our marks, but beat predicting no change between like cases. HSE06's isotropic hyperfine couplings were a median of 22% from 9 measured ones. That missed our marks, but beat predicting no change between like cases. For Al₂O₃ on GaN(0001), the HSE06 barrier for holes from GaN into amorphous Al₂O₃, at its (0001) face, is 0.65 eV (60%) under the median of 5 laboratories' measurements, which span 1.4 eV. For Al₂O₃ on GaN(0001), the HSE06 barrier for holes from GaN into amorphous Al₂O₃, at its (000-1) face, is 0.56 eV (28%) under one laboratory's measurement. For Al₂O₃ on GaN(0001), the HSE06 barrier for electrons from GaN into amorphous Al₂O₃, at its (0001) face, is 0.40 eV (18%) under one laboratory's measurement. On Al₂O₃ on GaN(0001): The disorder of so small a cell leaves a built-in field of about 0.9 V/nm in the film, in HSE06, which shifts its levels with depth. The Al₂O₃ has partly ordered, following the crystal, with its O in five planes, so it is no true glass, though its band edges are taken as the glass's."], "members": [{"member": "C", "note": "At mid-gap HSE06 has the charge +1 when bare, and +2 with the passivant. In HSE06's charge +5, +4, +3, +2 and +1 the passivant isn't bonded to C286, as it is in the rest. A level between the two sorts moves the passivant, which may have a barrier. Bare: In HSE06 these atoms have left their sites in the clean stack, by up to 2.3 Å: in charge +5, +4 and +3, N125, O151 and O225. The energies and levels of such a charge include that rearrangement. Bare: In HSE06's charge +5, +4 and +3 the stack has rebonded well beyond the defect, and an atom over 5 Å away has moved by over 1 Å. Its energy and levels include that rearrangement. Bare: In HSE06's charge +4 and +3 the stack's own anions have bonded to each other (N94–N125), which takes two holes. A level that makes such a bond may be the stack's own, and the search reaches it beside only some defects. With the passivant: In HSE06 these atoms have left their sites in the clean stack, by up to 2.2 Å: in charge +5, +4 and +3, N125, O151 and O225. The energies and levels of such a charge include that rearrangement. With the passivant: In HSE06's charge +4 the stack's own anions have bonded to each other (N94–N125), which takes two holes. A level that makes such a bond may be the stack's own, and the search reaches it beside only some defects.", "HSE06": 3.19, "HISS": 3.48, "r²SCAN": 3.05}, {"member": "Ca", "note": "At mid-gap HSE06 has the charge −1 when bare, and 0 with the passivant. Bare: In HSE06's charge +1 the stack's own anions have bonded to each other (N125–O151), which takes two holes. A level that makes such a bond may be the stack's own, and the search reaches it beside only some defects. With the passivant: In HSE06's charge +2 the stack's own anions have bonded to each other (N125–O151), which takes two holes. A level that makes such a bond may be the stack's own, and the search reaches it beside only some defects.", "HSE06": 3.12, "HISS": 3.16, "r²SCAN": 3.0}, {"member": "Fe", "note": "In HSE06's charge +1 the passivant isn't bonded to Fe286, as it is in the rest. A level between the two sorts moves the passivant, which may have a barrier.", "HSE06": 1.85, "HISS": 2.13, "r²SCAN": 1.73}, {"member": "Ge", "note": "At mid-gap HSE06 has the charge +1 when bare, and +2 with the passivant. In HSE06's charge +2 the passivant isn't bonded to Ge286, as it is in the rest. A level between the two sorts moves the passivant, which may have a barrier. ", "HSE06": 2.43, "HISS": 2.48, "r²SCAN": 2.26}, {"member": "Mg", "note": "At mid-gap HSE06 has the charge −1 when bare, and 0 with the passivant. Bare: In HSE06's charge +1 the stack's own anions have bonded to each other (N125–O151), which takes two holes. A level that makes such a bond may be the stack's own, and the search reaches it beside only some defects.", "HSE06": 2.88, "HISS": 2.92, "r²SCAN": 2.69}, {"member": "Si", "note": "At mid-gap HSE06 has the charge +1 when bare, and +2 with the passivant. In HSE06's charge +2 and +1 the passivant isn't bonded to Si286, as it is in the rest. A level between the two sorts moves the passivant, which may have a barrier.", "HSE06": 1.64, "HISS": 1.64, "r²SCAN": 1.52}, {"member": "Zn", "note": "At mid-gap HSE06 has the charge −1 when bare, and 0 with the passivant.", "HSE06": 2.64, "HISS": 2.67, "r²SCAN": 2.54}], "agreement": {"margin": 0.05, "all methods": {"on_each_member's_sign": {"agree": 7, "disagree": 0}, "on_each_pair's_order": {"agree": 20, "disagree": 0, "too_close_to_tell": 1}}, "HISS against HSE06": {"on_each_member's_sign": {"agree": 7, "disagree": 0}, "on_each_pair's_order": {"agree": 21, "disagree": 0}, "mean_difference": 0.104, "mean_absolute_difference_as_percent_of_the_mean_size": 4.1, "mean_absolute_difference_in_changes_between_members_as_percent_of_their_mean_size": 18.1}, "r²SCAN against HSE06": {"on_each_member's_sign": {"agree": 7, "disagree": 0}, "on_each_pair's_order": {"agree": 20, "disagree": 0, "too_close_to_tell": 1}, "mean_difference": -0.137, "mean_absolute_difference_as_percent_of_the_mean_size": 5.4, "mean_absolute_difference_in_changes_between_members_as_percent_of_their_mean_size": 5.1}}}, {"quantity": "the energy that passivation takes up, in eV, with atoms exchanged with their elements and the Fermi level at mid-gap in GaN", "methods_and_checks": ["Plane-wave PAW DFT, with waves that fade out about a cutoff of 510 eV and end at 561, the one k-point (¼, ¼, ¼) and 0.01 eV of Gaussian smearing. The meta-GGA r²SCAN and the screened hybrid HSE06 each relaxed all the atoms, at a fixed lattice. The learned potential PET-MAD proposed the forms. Each defect is in its lowest held charge, and a group such as OH is whole unless a note says otherwise. A layer's band edges are calculated apart, in the same functional on a k-mesh, and lined up by the potential at its inner atoms. They are the bulk material's, and lack a thin layer's confinement, though a monolayer's are those of the lone sheet. A crystal's have r²SCAN's shift from spin–orbit coupling, which nothing else has, and a glass's lie in the tails of its bands. Against 10 measured activation energies of H₂'s reaction with dangling bonds and of the H's loss, with zero-point terms, HSE06 was 0.35 eV off on average (16% of their size). That missed our marks, but beat predicting no change between like cases. The others' mean misses were: HISS 0.36 eV (17%), r²SCAN 0.39 eV (18%). At the Si and Ge of a channel, its barriers counted from H₂ in the gas were on average 0.33 eV too low (21%), and its energies to free an H atom 0.48 eV too high (18%). Some of the measured barriers count from H₂ dissolved in the oxide, which could move that first error by 0.1 eV (6%) either way. Those are all in Si, SiGe, SiC or SiO₂, and no other material's, passivant's or step's energy was checked. r²SCAN's anharmonic X–H stretches were on average 2.6% from 12 measured ones, some of them on free surfaces. That failed our check, as it did no better between like cases than predicting no change. Against 10 measured levels of dangling bonds at Si and SiC under SiO₂, HSE06 was 0.58 eV off on average (28% of the gap). That failed our check, as it did no better between like cases than predicting no change. On Si its +1/0 levels were on average 0.31 eV too low (28%), and its 0/−1 levels 0.13 eV too high (12%). On SiC those of a C adatom over a second-layer C, which may not be the measured centre, were 2.01 eV too high (62%). On the hollow site, which was tried afterwards, its +1/0 level was 0.43 eV too low (13%), and its 0/−1 level 0.92 eV too high (28%). Against 46 measured levels of main-group defects in bulk crystals, placed in the middle of such stacks' channels, HSE06 gave a value for 43, and was 0.13 eV off on average (7% of the gap). That missed our marks, but beat predicting no change between like cases. Against 24 measured levels of transition metals placed likewise, HSE06 was 0.18 eV off on average (13% of the gap). That passed our check. Against 9 measured levels in insulators, which are less surely assigned, HSE06 gave a value for 7, and was 0.54 eV off on average (8% of the insulator's calculated gap), mostly too low. That missed our marks, but beat predicting no change between like cases. Against 36 measured valence offsets at insulators, HSE06 was 0.73 eV off on average (36% of their size), mostly too low. That missed our marks, but beat predicting no change between like cases. HSE06's isotropic hyperfine couplings were a median of 22% from 9 measured ones. That missed our marks, but beat predicting no change between like cases. For Al₂O₃ on GaN(0001), the HSE06 barrier for holes from GaN into amorphous Al₂O₃, at its (0001) face, is 0.65 eV (60%) under the median of 5 laboratories' measurements, which span 1.4 eV. For Al₂O₃ on GaN(0001), the HSE06 barrier for holes from GaN into amorphous Al₂O₃, at its (000-1) face, is 0.56 eV (28%) under one laboratory's measurement. For Al₂O₃ on GaN(0001), the HSE06 barrier for electrons from GaN into amorphous Al₂O₃, at its (0001) face, is 0.40 eV (18%) under one laboratory's measurement. On Al₂O₃ on GaN(0001): The disorder of so small a cell leaves a built-in field of about 0.9 V/nm in the film, in HSE06, which shifts its levels with depth. The Al₂O₃ has partly ordered, following the crystal, with its O in five planes, so it is no true glass, though its band edges are taken as the glass's."], "members": [{"member": "C", "note": "At mid-gap HSE06 has the charge +1 when bare, and +2 with the passivant. In HSE06's charge +5, +4, +3, +2 and +1 the passivant isn't bonded to C286, as it is in the rest. A level between the two sorts moves the passivant, which may have a barrier. Bare: In HSE06 these atoms have left their sites in the clean stack, by up to 2.3 Å: in charge +5, +4 and +3, N125, O151 and O225. The energies and levels of such a charge include that rearrangement. Bare: In HSE06's charge +5, +4 and +3 the stack has rebonded well beyond the defect, and an atom over 5 Å away has moved by over 1 Å. Its energy and levels include that rearrangement. Bare: In HSE06's charge +4 and +3 the stack's own anions have bonded to each other (N94–N125), which takes two holes. A level that makes such a bond may be the stack's own, and the search reaches it beside only some defects. With the passivant: In HSE06 these atoms have left their sites in the clean stack, by up to 2.2 Å: in charge +5, +4 and +3, N125, O151 and O225. The energies and levels of such a charge include that rearrangement. With the passivant: In HSE06's charge +4 the stack's own anions have bonded to each other (N94–N125), which takes two holes. A level that makes such a bond may be the stack's own, and the search reaches it beside only some defects.", "HSE06": -0.92, "HISS": -1.22, "r²SCAN": -0.71}, {"member": "Ca", "note": "At mid-gap HSE06 has the charge −1 when bare, and 0 with the passivant. Bare: In HSE06's charge +1 the stack's own anions have bonded to each other (N125–O151), which takes two holes. A level that makes such a bond may be the stack's own, and the search reaches it beside only some defects. With the passivant: In HSE06's charge +2 the stack's own anions have bonded to each other (N125–O151), which takes two holes. A level that makes such a bond may be the stack's own, and the search reaches it beside only some defects.", "HSE06": -0.86, "HISS": -0.9, "r²SCAN": -0.67}, {"member": "Fe", "note": "In HSE06's charge +1 the passivant isn't bonded to Fe286, as it is in the rest. A level between the two sorts moves the passivant, which may have a barrier.", "HSE06": 0.42, "HISS": 0.13, "r²SCAN": 0.61}, {"member": "Ge", "note": "At mid-gap HSE06 has the charge +1 when bare, and +2 with the passivant. In HSE06's charge +2 the passivant isn't bonded to Ge286, as it is in the rest. A level between the two sorts moves the passivant, which may have a barrier. ", "r²SCAN": 0.08}, {"member": "Mg", "note": "At mid-gap HSE06 has the charge −1 when bare, and 0 with the passivant. Bare: In HSE06's charge +1 the stack's own anions have bonded to each other (N125–O151), which takes two holes. A level that makes such a bond may be the stack's own, and the search reaches it beside only some defects.", "HSE06": -0.61, "HISS": -0.66, "r²SCAN": -0.35}, {"member": "Si", "note": "At mid-gap HSE06 has the charge +1 when bare, and +2 with the passivant. In HSE06's charge +2 and +1 the passivant isn't bonded to Si286, as it is in the rest. A level between the two sorts moves the passivant, which may have a barrier.", "HSE06": 0.62, "HISS": 0.62, "r²SCAN": 0.82}, {"member": "Zn", "note": "At mid-gap HSE06 has the charge −1 when bare, and 0 with the passivant.", "HSE06": -0.37, "HISS": -0.41, "r²SCAN": -0.21}]}, {"quantity": "the level +2/+1 with the passivant, in eV over the valence edge of GaN", "methods_and_checks": ["Plane-wave PAW DFT, with waves that fade out about a cutoff of 510 eV and end at 561, the one k-point (¼, ¼, ¼) and 0.01 eV of Gaussian smearing. The meta-GGA r²SCAN and the screened hybrid HSE06 each relaxed all the atoms, at a fixed lattice. The learned potential PET-MAD proposed the forms. Each defect is in its lowest held charge, and a group such as OH is whole unless a note says otherwise. A layer's band edges are calculated apart, in the same functional on a k-mesh, and lined up by the potential at its inner atoms. They are the bulk material's, and lack a thin layer's confinement, though a monolayer's are those of the lone sheet. A crystal's have r²SCAN's shift from spin–orbit coupling, which nothing else has, and a glass's lie in the tails of its bands. Against 10 measured activation energies of H₂'s reaction with dangling bonds and of the H's loss, with zero-point terms, HSE06 was 0.35 eV off on average (16% of their size). That missed our marks, but beat predicting no change between like cases. The others' mean misses were: HISS 0.36 eV (17%), r²SCAN 0.39 eV (18%). At the Si and Ge of a channel, its barriers counted from H₂ in the gas were on average 0.33 eV too low (21%), and its energies to free an H atom 0.48 eV too high (18%). Some of the measured barriers count from H₂ dissolved in the oxide, which could move that first error by 0.1 eV (6%) either way. Those are all in Si, SiGe, SiC or SiO₂, and no other material's, passivant's or step's energy was checked. r²SCAN's anharmonic X–H stretches were on average 2.6% from 12 measured ones, some of them on free surfaces. That failed our check, as it did no better between like cases than predicting no change. Against 10 measured levels of dangling bonds at Si and SiC under SiO₂, HSE06 was 0.58 eV off on average (28% of the gap). That failed our check, as it did no better between like cases than predicting no change. On Si its +1/0 levels were on average 0.31 eV too low (28%), and its 0/−1 levels 0.13 eV too high (12%). On SiC those of a C adatom over a second-layer C, which may not be the measured centre, were 2.01 eV too high (62%). On the hollow site, which was tried afterwards, its +1/0 level was 0.43 eV too low (13%), and its 0/−1 level 0.92 eV too high (28%). Against 46 measured levels of main-group defects in bulk crystals, placed in the middle of such stacks' channels, HSE06 gave a value for 43, and was 0.13 eV off on average (7% of the gap). That missed our marks, but beat predicting no change between like cases. Against 24 measured levels of transition metals placed likewise, HSE06 was 0.18 eV off on average (13% of the gap). That passed our check. Against 9 measured levels in insulators, which are less surely assigned, HSE06 gave a value for 7, and was 0.54 eV off on average (8% of the insulator's calculated gap), mostly too low. That missed our marks, but beat predicting no change between like cases. Against 36 measured valence offsets at insulators, HSE06 was 0.73 eV off on average (36% of their size), mostly too low. That missed our marks, but beat predicting no change between like cases. HSE06's isotropic hyperfine couplings were a median of 22% from 9 measured ones. That missed our marks, but beat predicting no change between like cases. For Al₂O₃ on GaN(0001), the HSE06 barrier for holes from GaN into amorphous Al₂O₃, at its (0001) face, is 0.65 eV (60%) under the median of 5 laboratories' measurements, which span 1.4 eV. For Al₂O₃ on GaN(0001), the HSE06 barrier for holes from GaN into amorphous Al₂O₃, at its (000-1) face, is 0.56 eV (28%) under one laboratory's measurement. For Al₂O₃ on GaN(0001), the HSE06 barrier for electrons from GaN into amorphous Al₂O₃, at its (0001) face, is 0.40 eV (18%) under one laboratory's measurement. On Al₂O₃ on GaN(0001): The disorder of so small a cell leaves a built-in field of about 0.9 V/nm in the film, in HSE06, which shifts its levels with depth. The Al₂O₃ has partly ordered, following the crystal, with its O in five planes, so it is no true glass, though its band edges are taken as the glass's."], "members": [{"member": "C", "note": "In HSE06's charge +5, +4, +3, +2 and +1 the passivant isn't bonded to C286, as it is in the rest. A level between the two sorts moves the passivant, which may have a barrier. Bare: In HSE06 these atoms have left their sites in the clean stack, by up to 2.3 Å: in charge +5, +4 and +3, N125, O151 and O225. The energies and levels of such a charge include that rearrangement. Bare: In HSE06's charge +5, +4 and +3 the stack has rebonded well beyond the defect, and an atom over 5 Å away has moved by over 1 Å. Its energy and levels include that rearrangement. Bare: In HSE06's charge +4 and +3 the stack's own anions have bonded to each other (N94–N125), which takes two holes. A level that makes such a bond may be the stack's own, and the search reaches it beside only some defects. With the passivant: In HSE06 these atoms have left their sites in the clean stack, by up to 2.2 Å: in charge +5, +4 and +3, N125, O151 and O225. The energies and levels of such a charge include that rearrangement. With the passivant: In HSE06's charge +4 the stack's own anions have bonded to each other (N94–N125), which takes two holes. A level that makes such a bond may be the stack's own, and the search reaches it beside only some defects.", "HSE06": 2.14, "HISS": 2.63, "TASK": 1.81, "r²SCAN": 1.5}, {"member": "Ca", "note": "In HSE06 these two charges are never the lowest together. Bare: In HSE06's charge +1 the stack's own anions have bonded to each other (N125–O151), which takes two holes. A level that makes such a bond may be the stack's own, and the search reaches it beside only some defects. With the passivant: In HSE06's charge +2 the stack's own anions have bonded to each other (N125–O151), which takes two holes. A level that makes such a bond may be the stack's own, and the search reaches it beside only some defects.", "HSE06": 0.54, "HISS": 0.93, "TASK": -0.32, "r²SCAN": -0.25}, {"member": "Ge", "note": "In HSE06 these two charges are never the lowest together. In HSE06's charge +2 the passivant isn't bonded to Ge286, as it is in the rest. A level between the two sorts moves the passivant, which may have a barrier. ", "HSE06": 4.38, "HISS": 4.84, "TASK": 3.97, "r²SCAN": 3.62}, {"member": "Si", "note": "In HSE06 these two charges are never the lowest together. In HSE06's charge +2 and +1 the passivant isn't bonded to Si286, as it is in the rest. A level between the two sorts moves the passivant, which may have a barrier.", "HSE06": 3.83, "HISS": 4.32, "TASK": 3.6, "r²SCAN": 3.15}], "agreement": {"margin": 0.05, "HISS against HSE06": {"on_each_member's_sign": {"agree": 4, "disagree": 0}, "on_each_pair's_order": {"agree": 6, "disagree": 0}, "mean_difference": 0.458, "mean_absolute_difference_as_percent_of_the_mean_size": 16.8, "mean_absolute_difference_in_changes_between_members_as_percent_of_their_mean_size": 2.5}, "TASK against HSE06": {"on_each_member's_sign": {"agree": 3, "disagree": 1}, "on_each_pair's_order": {"agree": 6, "disagree": 0}, "mean_difference": -0.457, "mean_absolute_difference_as_percent_of_the_mean_size": 16.8, "mean_absolute_difference_in_changes_between_members_as_percent_of_their_mean_size": 14.9}, "r²SCAN against HSE06": {"on_each_member's_sign": {"agree": 3, "disagree": 1}, "on_each_pair's_order": {"agree": 6, "disagree": 0}, "mean_difference": -0.718, "mean_absolute_difference_as_percent_of_the_mean_size": 26.4, "mean_absolute_difference_in_changes_between_members_as_percent_of_their_mean_size": 4.0}}}, {"quantity": "the level +1/0 with the passivant, in eV over the valence edge of GaN", "methods_and_checks": ["Plane-wave PAW DFT, with waves that fade out about a cutoff of 510 eV and end at 561, the one k-point (¼, ¼, ¼) and 0.01 eV of Gaussian smearing. The meta-GGA r²SCAN and the screened hybrid HSE06 each relaxed all the atoms, at a fixed lattice. The learned potential PET-MAD proposed the forms. Each defect is in its lowest held charge, and a group such as OH is whole unless a note says otherwise. A layer's band edges are calculated apart, in the same functional on a k-mesh, and lined up by the potential at its inner atoms. They are the bulk material's, and lack a thin layer's confinement, though a monolayer's are those of the lone sheet. A crystal's have r²SCAN's shift from spin–orbit coupling, which nothing else has, and a glass's lie in the tails of its bands. Against 10 measured activation energies of H₂'s reaction with dangling bonds and of the H's loss, with zero-point terms, HSE06 was 0.35 eV off on average (16% of their size). That missed our marks, but beat predicting no change between like cases. The others' mean misses were: HISS 0.36 eV (17%), r²SCAN 0.39 eV (18%). At the Si and Ge of a channel, its barriers counted from H₂ in the gas were on average 0.33 eV too low (21%), and its energies to free an H atom 0.48 eV too high (18%). Some of the measured barriers count from H₂ dissolved in the oxide, which could move that first error by 0.1 eV (6%) either way. Those are all in Si, SiGe, SiC or SiO₂, and no other material's, passivant's or step's energy was checked. r²SCAN's anharmonic X–H stretches were on average 2.6% from 12 measured ones, some of them on free surfaces. That failed our check, as it did no better between like cases than predicting no change. Against 10 measured levels of dangling bonds at Si and SiC under SiO₂, HSE06 was 0.58 eV off on average (28% of the gap). That failed our check, as it did no better between like cases than predicting no change. On Si its +1/0 levels were on average 0.31 eV too low (28%), and its 0/−1 levels 0.13 eV too high (12%). On SiC those of a C adatom over a second-layer C, which may not be the measured centre, were 2.01 eV too high (62%). On the hollow site, which was tried afterwards, its +1/0 level was 0.43 eV too low (13%), and its 0/−1 level 0.92 eV too high (28%). Against 46 measured levels of main-group defects in bulk crystals, placed in the middle of such stacks' channels, HSE06 gave a value for 43, and was 0.13 eV off on average (7% of the gap). That missed our marks, but beat predicting no change between like cases. Against 24 measured levels of transition metals placed likewise, HSE06 was 0.18 eV off on average (13% of the gap). That passed our check. Against 9 measured levels in insulators, which are less surely assigned, HSE06 gave a value for 7, and was 0.54 eV off on average (8% of the insulator's calculated gap), mostly too low. That missed our marks, but beat predicting no change between like cases. Against 36 measured valence offsets at insulators, HSE06 was 0.73 eV off on average (36% of their size), mostly too low. That missed our marks, but beat predicting no change between like cases. HSE06's isotropic hyperfine couplings were a median of 22% from 9 measured ones. That missed our marks, but beat predicting no change between like cases. For Al₂O₃ on GaN(0001), the HSE06 barrier for holes from GaN into amorphous Al₂O₃, at its (0001) face, is 0.65 eV (60%) under the median of 5 laboratories' measurements, which span 1.4 eV. For Al₂O₃ on GaN(0001), the HSE06 barrier for holes from GaN into amorphous Al₂O₃, at its (000-1) face, is 0.56 eV (28%) under one laboratory's measurement. For Al₂O₃ on GaN(0001), the HSE06 barrier for electrons from GaN into amorphous Al₂O₃, at its (0001) face, is 0.40 eV (18%) under one laboratory's measurement. On Al₂O₃ on GaN(0001): The disorder of so small a cell leaves a built-in field of about 0.9 V/nm in the film, in HSE06, which shifts its levels with depth. The Al₂O₃ has partly ordered, following the crystal, with its O in five planes, so it is no true glass, though its band edges are taken as the glass's."], "members": [{"member": "C", "note": "In HSE06's charge +5, +4, +3, +2 and +1 the passivant isn't bonded to C286, as it is in the rest. A level between the two sorts moves the passivant, which may have a barrier. Bare: In HSE06 these atoms have left their sites in the clean stack, by up to 2.3 Å: in charge +5, +4 and +3, N125, O151 and O225. The energies and levels of such a charge include that rearrangement. Bare: In HSE06's charge +5, +4 and +3 the stack has rebonded well beyond the defect, and an atom over 5 Å away has moved by over 1 Å. Its energy and levels include that rearrangement. Bare: In HSE06's charge +4 and +3 the stack's own anions have bonded to each other (N94–N125), which takes two holes. A level that makes such a bond may be the stack's own, and the search reaches it beside only some defects. With the passivant: In HSE06 these atoms have left their sites in the clean stack, by up to 2.2 Å: in charge +5, +4 and +3, N125, O151 and O225. The energies and levels of such a charge include that rearrangement. With the passivant: In HSE06's charge +4 the stack's own anions have bonded to each other (N94–N125), which takes two holes. A level that makes such a bond may be the stack's own, and the search reaches it beside only some defects.", "HSE06": 2.2, "HISS": 2.63, "TASK": 1.85, "r²SCAN": 1.67}, {"member": "Ca", "note": "In HSE06 these two charges are never the lowest together. Bare: In HSE06's charge +1 the stack's own anions have bonded to each other (N125–O151), which takes two holes. A level that makes such a bond may be the stack's own, and the search reaches it beside only some defects. With the passivant: In HSE06's charge +2 the stack's own anions have bonded to each other (N125–O151), which takes two holes. A level that makes such a bond may be the stack's own, and the search reaches it beside only some defects.", "HSE06": 0.09, "HISS": 0.37, "TASK": -0.36, "r²SCAN": -0.32}, {"member": "Fe", "note": "In HSE06's charge +1 the passivant isn't bonded to Fe286, as it is in the rest. A level between the two sorts moves the passivant, which may have a barrier.", "HSE06": 1.41, "HISS": 1.55, "TASK": 1.56, "r²SCAN": 0.99}, {"member": "Ge", "note": "In HSE06 these two charges are never the lowest together. In HSE06's charge +2 the passivant isn't bonded to Ge286, as it is in the rest. A level between the two sorts moves the passivant, which may have a barrier. ", "HSE06": 1.57, "HISS": 2.11, "TASK": 1.01, "r²SCAN": 1.04}, {"member": "Si", "note": "In HSE06 these two charges are never the lowest together. In HSE06's charge +2 and +1 the passivant isn't bonded to Si286, as it is in the rest. A level between the two sorts moves the passivant, which may have a barrier.", "HSE06": 1.39, "HISS": 1.82, "TASK": 0.69, "r²SCAN": 0.86}], "agreement": {"margin": 0.05, "HISS against HSE06": {"on_each_member's_sign": {"agree": 5, "disagree": 0}, "on_each_pair's_order": {"agree": 9, "disagree": 0, "too_close_to_tell": 1}, "mean_difference": 0.364, "mean_absolute_difference_as_percent_of_the_mean_size": 27.3, "mean_absolute_difference_in_changes_between_members_as_percent_of_their_mean_size": 21.6}, "TASK against HSE06": {"on_each_member's_sign": {"agree": 4, "disagree": 1}, "on_each_pair's_order": {"agree": 8, "disagree": 1, "too_close_to_tell": 1}, "mean_difference": -0.382, "mean_absolute_difference_as_percent_of_the_mean_size": 33.2, "mean_absolute_difference_in_changes_between_members_as_percent_of_their_mean_size": 43.4}, "r²SCAN against HSE06": {"on_each_member's_sign": {"agree": 4, "disagree": 1}, "on_each_pair's_order": {"agree": 8, "disagree": 0, "too_close_to_tell": 2}, "mean_difference": -0.484, "mean_absolute_difference_as_percent_of_the_mean_size": 36.3, "mean_absolute_difference_in_changes_between_members_as_percent_of_their_mean_size": 8.0}}}, {"quantity": "the level +2/0 with the passivant, in eV over the valence edge of GaN", "methods_and_checks": ["Plane-wave PAW DFT, with waves that fade out about a cutoff of 510 eV and end at 561, the one k-point (¼, ¼, ¼) and 0.01 eV of Gaussian smearing. The meta-GGA r²SCAN and the screened hybrid HSE06 each relaxed all the atoms, at a fixed lattice. The learned potential PET-MAD proposed the forms. Each defect is in its lowest held charge, and a group such as OH is whole unless a note says otherwise. A layer's band edges are calculated apart, in the same functional on a k-mesh, and lined up by the potential at its inner atoms. They are the bulk material's, and lack a thin layer's confinement, though a monolayer's are those of the lone sheet. A crystal's have r²SCAN's shift from spin–orbit coupling, which nothing else has, and a glass's lie in the tails of its bands. Against 10 measured activation energies of H₂'s reaction with dangling bonds and of the H's loss, with zero-point terms, HSE06 was 0.35 eV off on average (16% of their size). That missed our marks, but beat predicting no change between like cases. The others' mean misses were: HISS 0.36 eV (17%), r²SCAN 0.39 eV (18%). At the Si and Ge of a channel, its barriers counted from H₂ in the gas were on average 0.33 eV too low (21%), and its energies to free an H atom 0.48 eV too high (18%). Some of the measured barriers count from H₂ dissolved in the oxide, which could move that first error by 0.1 eV (6%) either way. Those are all in Si, SiGe, SiC or SiO₂, and no other material's, passivant's or step's energy was checked. r²SCAN's anharmonic X–H stretches were on average 2.6% from 12 measured ones, some of them on free surfaces. That failed our check, as it did no better between like cases than predicting no change. Against 10 measured levels of dangling bonds at Si and SiC under SiO₂, HSE06 was 0.58 eV off on average (28% of the gap). That failed our check, as it did no better between like cases than predicting no change. On Si its +1/0 levels were on average 0.31 eV too low (28%), and its 0/−1 levels 0.13 eV too high (12%). On SiC those of a C adatom over a second-layer C, which may not be the measured centre, were 2.01 eV too high (62%). On the hollow site, which was tried afterwards, its +1/0 level was 0.43 eV too low (13%), and its 0/−1 level 0.92 eV too high (28%). Against 46 measured levels of main-group defects in bulk crystals, placed in the middle of such stacks' channels, HSE06 gave a value for 43, and was 0.13 eV off on average (7% of the gap). That missed our marks, but beat predicting no change between like cases. Against 24 measured levels of transition metals placed likewise, HSE06 was 0.18 eV off on average (13% of the gap). That passed our check. Against 9 measured levels in insulators, which are less surely assigned, HSE06 gave a value for 7, and was 0.54 eV off on average (8% of the insulator's calculated gap), mostly too low. That missed our marks, but beat predicting no change between like cases. Against 36 measured valence offsets at insulators, HSE06 was 0.73 eV off on average (36% of their size), mostly too low. That missed our marks, but beat predicting no change between like cases. HSE06's isotropic hyperfine couplings were a median of 22% from 9 measured ones. That missed our marks, but beat predicting no change between like cases. For Al₂O₃ on GaN(0001), the HSE06 barrier for holes from GaN into amorphous Al₂O₃, at its (0001) face, is 0.65 eV (60%) under the median of 5 laboratories' measurements, which span 1.4 eV. For Al₂O₃ on GaN(0001), the HSE06 barrier for holes from GaN into amorphous Al₂O₃, at its (000-1) face, is 0.56 eV (28%) under one laboratory's measurement. For Al₂O₃ on GaN(0001), the HSE06 barrier for electrons from GaN into amorphous Al₂O₃, at its (0001) face, is 0.40 eV (18%) under one laboratory's measurement. On Al₂O₃ on GaN(0001): The disorder of so small a cell leaves a built-in field of about 0.9 V/nm in the film, in HSE06, which shifts its levels with depth. The Al₂O₃ has partly ordered, following the crystal, with its O in five planes, so it is no true glass, though its band edges are taken as the glass's."], "members": [{"member": "Ca", "note": "Bare: In HSE06's charge +1 the stack's own anions have bonded to each other (N125–O151), which takes two holes. A level that makes such a bond may be the stack's own, and the search reaches it beside only some defects. With the passivant: In HSE06's charge +2 the stack's own anions have bonded to each other (N125–O151), which takes two holes. A level that makes such a bond may be the stack's own, and the search reaches it beside only some defects.", "HSE06": 0.32, "HISS": 0.65, "TASK": -0.34, "r²SCAN": -0.29}, {"member": "Ge", "note": "In HSE06's charge +2 the passivant isn't bonded to Ge286, as it is in the rest. A level between the two sorts moves the passivant, which may have a barrier. ", "HSE06": 2.98, "HISS": 3.47, "TASK": 2.49, "r²SCAN": 2.33}, {"member": "Si", "note": "In HSE06's charge +2 and +1 the passivant isn't bonded to Si286, as it is in the rest. A level between the two sorts moves the passivant, which may have a barrier.", "HSE06": 2.61, "HISS": 3.07, "TASK": 2.15, "r²SCAN": 2.0}], "agreement": {"margin": 0.05, "HISS against HSE06": {"on_each_member's_sign": {"agree": 3, "disagree": 0}, "on_each_pair's_order": {"agree": 3, "disagree": 0}, "mean_difference": 0.427, "mean_absolute_difference_as_percent_of_the_mean_size": 21.7, "mean_absolute_difference_in_changes_between_members_as_percent_of_their_mean_size": 6.0}, "TASK against HSE06": {"on_each_member's_sign": {"agree": 2, "disagree": 1}, "on_each_pair's_order": {"agree": 3, "disagree": 0}, "mean_difference": -0.537, "mean_absolute_difference_as_percent_of_the_mean_size": 27.2, "mean_absolute_difference_in_changes_between_members_as_percent_of_their_mean_size": 7.5}, "r²SCAN against HSE06": {"on_each_member's_sign": {"agree": 2, "disagree": 1}, "on_each_pair's_order": {"agree": 3, "disagree": 0}, "mean_difference": -0.623, "mean_absolute_difference_as_percent_of_the_mean_size": 31.6, "mean_absolute_difference_in_changes_between_members_as_percent_of_their_mean_size": 1.5}}}]}